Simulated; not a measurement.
{"formula": "La3AgSiSe7", "space_group": "P6_3", "property": "point defect", "of": {"defect": "Ag vacancy"}, "method": {"name": "HSE06 supercell at one k-point, with the atoms held where r²SCAN left them after a search in PBEsol, and corrected for its size", "program": "VASP 6.6.1, with our DFT code for the band gap and the permittivities, and pydefect 0.10.1 for the correction"}, "notes": ["Charges from +3 to −1 were calculated, in a supercell of 48 atoms whose images lie 10.9 Å apart. There, at one mean-value k-point, away from Γ, VASP relaxed 16 defect structures with PBEsol, and then, with r²SCAN, the best at each charge that the defect held. A relaxation stops, often at its first step in the second functional, once it is predicted to gain under 4 meV more in the first or 8 meV in the second, and that gain is counted. One that runs out of steps may have up to 50 meV left. The size correction (after Kumagai and Oba) uses a static permittivity of 15.5 to 16.1 by axis.", "VASP then ran HSE06 on six of the defect's structures and on the perfect cell, with the atoms held. Those are the states that were stable in r²SCAN or might become so, and the hybrid hasn't tested any other charge. The valence-band top is the perfect cell's highest level, moved by r²SCAN's step from its k-point to the true top, and the gap of 2.4 eV is HSE06's by our DFT code.", "Each charge's spin was chosen at a k-point that splits degenerate levels, and in PBEsol unless another came close there, so a higher one may be the true one. Only the nearest neighbours are listed, so longer bonds may be left out.", "The remaining notes are on the crystal's structure and ground state.", "r²SCAN puts Cu's and Ag's filled d levels too high, so such a compound's gap is typically 0.6 to 1.1 eV too narrow, and can close."], "caution": "Some of these results are doubtful; see the notes after them.", "values": {"host_band_gap_eV": 2.36, "stable_charges": [1, 0, -1], "transition_levels": [{"charges": "+1/0", "above_valence_band_eV": 0.24, "below_conduction_band_eV": 2.12}, {"charges": "0/-1", "above_valence_band_eV": 0.5, "below_conduction_band_eV": 1.86}]}, "structure": {"cell": {"a": 10.9, "c": 6.103}, "sites": [["Ag", "2a", 0, 0, 0], ["La", "6c", 0.1247, 0.3578, 0.4606], ["Si", "2b", "1/3", "2/3", 0.8696], ["Se", "2b", "1/3", "2/3", 0.2381], ["Se", "6c", 0.0916, 0.266, 0.9745], ["Se", "6c", 0.1125, 0.5884, 0.7249]], "relaxed_in": "r²SCAN", "starting_structure": "a measured one from the Crystallography Open Database"}, "ground_state": {"method": "r²SCAN", "program": "our DFT code", "energy_above_hull_meV_per_atom": 0, "magnetic_order": "none"}, "notes_on_the_results": {"notes": ["As the Fermi level rises through the gap, the defect's charge goes from +1 to 0, then −1. (+1/0) lies 0.24 eV above the valence-band top and 2.12 eV below the conduction-band bottom. (0/−1) lies 0.50 eV above the valence-band top and 1.86 eV below the conduction-band bottom.", "Counting from the valence-band top, the study from r²SCAN's energies, in the same gap, has (+1/0) at 0.32 eV; (0/−1) at 0.57 eV.", "At a charge of −1, its 3 nearest Se (at first 2.56 Å away) move about 0.1 Å inwards, and its 2 nearest Ag (at first 3.05 Å away) move by under 0.05 Å on average. At a charge of 0, with one unpaired electron and 79% of the atoms' spin on one Ag and four Se, one Ag atom nearby moves 1.4 Å, to lie between two empty sites, and then has 6 Se at 2.71 to 2.96 Å. At a charge of +1, with two unpaired electrons and 83% of the atoms' spin on one Ag and six Se, one Ag atom nearby moves 1.4 Å, to lie between two empty sites, and then has 6 Se at 2.76 to 2.82 Å.", "Much of the conduction-band bottom lies on La, whose 4f levels r²SCAN misplaces, so the defect's levels are less sure than usual.", "In r²SCAN another spin lay about as low at a charge of +1. The hybrid wasn't run with that spin, so such a charge may be more stable than it seems here.", "The remaining notes are on the crystal's structure and ground state.", "Its volume ends 8% larger than in the measured structure from which it began, which is beyond the usual error."], "on_the_method": {"known_error": "This sort of defect wasn't checked systematically, but donors' levels deeper than 0.1 eV were 0.3 eV from measured ones on average, and anion vacancies' 0.5 eV."}}, "run_times": {"this_property": ["Our DFT code, r²SCAN single point (24 atoms, 36 k-points): 45 s on 4 vCPUs (Intel Xeon).", "Our DFT code, HSE06 single point with band energies (24 atoms, 36 k-points, bands at 2 k-points): 6.8 min on 32 vCPUs (Intel Xeon).", "Our DFT code, r²SCAN single point with band energies (24 atoms, 45 k-points, bands at 4 k-points): 52 s on 4 vCPUs (Intel Xeon).", "Our DFT code, r²SCAN DFPT Γ-point phonons, permittivity and Born charges with their ground state (24 atoms, 45 k-points, further k-points of its own for the field's response): 3.1 min on 16 vCPUs (AMD EPYC).", "pydefect, finite-size charge corrections, 29 runs: 2 to 3 s each on 4 vCPUs (AMD EPYC), summing to 67 s.", "Its runs, timed or not, include those on the perfect crystal, and the semilocal search for the defect's structures."]}}